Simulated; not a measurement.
{"formula": "BaZr(PO4)2", "space_group": "P-3", "property": "band gap", "method": {"name": "HSE06, without phonons or spin–orbit coupling, but for the values that name the coupling", "program": "dft"}, "values": {"band_gap_eV": 6.25, "gap_type": "indirect", "valence_top_at": "A", "conduction_bottom_at": "Γ", "least_direct_gap_eV": 6.28, "least_direct_gap_at": "Γ", "band_gap_with_spin_orbit_eV": 6.22}, "structure": {"cell": {"a": 5.143, "c": 7.669}, "sites": [["Ba", "1a", 0, 0, 0], ["Zr", "1b", 0, 0, 0.5], ["P", "2d", "1/3", "2/3", 0.2605], ["O", "2d", "1/3", "2/3", 0.064], ["O", "6g", 0.1028, 0.3532, 0.3313]], "relaxed_in": "r²SCAN", "starting_structure": "a calculated one from the Alexandria database"}, "ground_state": {"method": "r²SCAN", "program": "dft", "energy_above_hull_meV_per_atom": 0, "band_gap_eV": 5.09, "magnetic_order": "none"}, "notes_on_the_results": {"notes": ["The gap with spin–orbit coupling is HSE06's, less the 0.03 eV that the coupling takes from the gap in r²SCAN on this structure."], "on_the_method": {"known_error": "In our tests on 19 crystals other than halides to which it gave over 6 eV, HSE06 missed the measured gap, mostly an edge of absorption, by 0.65 eV on average, and was usually too narrow."}}, "run_times": {"this_property": ["HSE06 single point with band energies (12 atoms, 36 k-points, bands at 3 k-points): 13 s on 16 vCPUs (AMD EPYC).", "r²SCAN+SOC single point with band energies (12 atoms, 75 k-points, with a search for the band edges over many further k-points): 7 s on 16 vCPUs (AMD EPYC).", "Together these used 5.3 vCPU-minutes.", "Of these, the runs added for a study of the band edges with spin–orbit coupling (methods run: r²SCAN+SOC) used 1.9 vCPU-minutes.", "A calculation may also rest on runs that weren't added for it."]}}